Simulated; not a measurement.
{"formula": "Fe2TcCl8", "space_group": "C2/m", "property": "altermagnetism and spin splitting", "method": {"name": "r²SCAN+U+rVV10 (U = 2.5 eV on Fe)", "program": "dft", "known_error": "Its classing of a given order agreed with a second analysis for all 137 antiferromagnets in our tests, so it is as sure as the calculated order and structure."}, "notes": ["In the calculated order, spins are parallel out to 3.30 Å, and opposed in all of the Fe–Tc pairs at 4.13 Å and in none of the Fe–Fe pairs at 4.24 Å. The real crystal's pattern can be another.", "The remaining notes are on the crystal's structure and ground state.", "r²SCAN+U+rVV10 can choose the wrong magnetic order, or give one to a crystal that really has none."], "caution": "The crystal's structure or ground state is in some doubt; see the notes after the results.", "values": {"is_altermagnet": false, "largest_spin_moment_within_a_sphere_μB": 3.46}, "structure": {"cell": {"a": 13.226, "b": 6.961, "c": 5.985, "beta": 90.97}, "sites": [["Fe", "4i", 0.1651, 0, 0.4205], ["Tc", "2a", 0, 0, 0], ["Cl", "4i", 0.1564, 0, 0.8116], ["Cl", "4i", 0.3239, 0, 0.3254], ["Cl", "8j", 0.0644, 0.2413, 0.2423]], "relaxed_in": "r²SCAN+U+rVV10 (U = 2.5 eV on Fe)", "starting_structure": "a calculated one from the Alexandria database"}, "ground_state": {"method": "r²SCAN+U+rVV10", "program": "dft", "energy_above_hull_meV_per_atom": 101, "magnetic_order": "antiferromagnetic"}, "notes_on_the_results": {"notes": ["It isn't an altermagnet, since a translation takes one spin's atoms to the other's, which makes the two spins' bands the same at every k-point. None of the orders that were searched is one.", "The remaining notes are on the crystal's structure and ground state.", "The crystal's relaxation moved far from the starting structure.", "The crystal has moments on Tc, which has no U, and in our tests on such compounds the gap in r²SCAN+U+rVV10 was typically a third of HSE06's."]}}